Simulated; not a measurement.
{"formula": "C16H14BrCuN2O", "space_group": "P-1", "property": "spin–orbit splittings at the band edges", "method": {"name": "r²SCAN with spin–orbit coupling", "program": "dft", "known_error": "In our tests on 11 semiconductors with no atom heavier than tellurium, r²SCAN's split-off energies were typically 5% under the measured ones (in Carrier and Wei, arXiv:cond-mat/0403409), while its gaps are usually too narrow, and its spin splittings have had only one test against measurement (Sakano et al., arXiv:1205.3005)."}, "notes": ["The bands, and so the gap, were made self-consistent with spin–orbit coupling, with no atom moved.", "The crystal has an inversion, which with time reversal keeps every level twofold, so no band's spins are split.", "Coordinates of k are in the reciprocal axes of the conventional cell.", "The remaining notes are on the crystal's structure and ground state.", "r²SCAN binds monovalent Cu in oxides too weakly against divalent Cu and the metal, by about 0.1 eV for each Cu atom in our test against measurement. So it makes Cu₂O unstable against CuO and Cu, though the real one is stable. r²SCAN binds monovalent Cu in halides too weakly against divalent Cu and the metal, by 0.3 to 0.5 eV for each Cu atom in our tests against measurement. So it makes the real CuCl, CuBr and CuI unstable, and halides with less Cu too stable.", "r²SCAN+rVV10 puts Cu's and Ag's filled d levels too high, so such a compound's gap is typically 0.6 to 1.1 eV too narrow, and can close."], "structure": {"cell": {"a": 8.474, "b": 9.137, "c": 10.123, "alpha": 90.68, "beta": 97.64, "gamma": 114.71}, "sites": [["N", "2i", 0.1562, 0.4238, 0.0158], ["N", "2i", 0.3008, 0.652, 0.7469], ["H", "2i", 0.0046, 0.3159, 0.1646], ["H", "2i", 0.0783, 0.7792, 1.0014], ["H", "2i", 0.0728, 0.0803, 0.8539], ["H", "2i", 0.0973, 0.1452, 0.6916], ["H", "2i", 0.1028, 0.2015, 0.0962], ["H", "2i", 0.1646, -0.0053, 0.7462], ["H", "2i", 0.1848, 0.8288, 0.3869], ["H", "2i", 0.2868, 0.0902, 0.5188], ["H", "2i", 0.3268, 0.8088, 0.1947], ["H", "2i", 0.3275, 0.4407, 0.2755], ["H", "2i", 0.3478, 0.1456, 0.0245], ["H", "2i", 0.3696, 0.3525, 0.6467], ["H", "2i", 0.4322, 0.9469, 0.8714], ["H", "2i", 0.4668, 0.6661, 0.544], ["Cu", "2i", 0.1033, 0.5335, 0.6109], ["C", "2i", 0.0391, 0.2823, 0.0724], ["C", "2i", 0.1328, 0.4609, 0.8871], ["C", "2i", 0.1591, 0.1075, 0.7777], ["C", "2i", 0.2897, 0.9355, 0.3588], ["C", "2i", 0.2946, 0.6067, 0.8679], ["C", "2i", 0.3216, 0.5326, 0.0811], ["C", "2i", 0.3394, 0.2351, 0.8296], ["C", "2i", 0.3473, 0.0825, 0.4327], ["C", "2i", 0.3694, 0.9246, 0.2496], ["C", "2i", 0.3972, 0.5301, 0.2098], ["C", "2i", 0.4108, 0.6493, 0.9945], ["C", "2i", 0.4189, 0.2357, 0.9597], ["C", "2i", 0.4329, 0.3522, 0.7471], ["C", "2i", 0.4409, 0.7912, 0.7146], ["C", "2i", 0.4838, 0.2188, 0.398], ["C", "2i", 0.4967, 0.9393, 0.7877], ["O", "2i", 0.0044, 0.391, 0.8006], ["Br", "2i", 0.0825, 0.3294, 0.4525]], "relaxed_in": "r²SCAN+rVV10", "starting_structure": "a measured one from the Crystallography Open Database"}, "values": {"r²SCAN_gap_without_the_coupling_eV": 0.64, "r²SCAN_gap_with_the_coupling_eV": 0.63, "valence_top_at": "near k = (0.33, 0.17, 0.33)", "conduction_bottom_at": "zone-boundary point k = (0, 0.5, 0)", "valence_spin_splitting_meV": 0, "valence_spin_splitting_coefficient_α_eV_Å": 0, "conduction_spin_splitting_meV": 0, "conduction_spin_splitting_coefficient_α_eV_Å": 0}, "ground_state": {"method": "r²SCAN+rVV10", "program": "dft", "energy_above_hull_meV_per_atom": 196, "magnetic_order": "none"}, "notes_on_the_results": {"notes": ["Without the coupling, neither edge is a threefold level that lies clear of the other bands, so no split-off energy is given."]}, "run_times": {"this_property": ["r²SCAN single point, 2 runs (70 atoms): 7 s (18 k-points) and 41 s (60 k-points) on 16 vCPUs.", "r²SCAN single point with band energies, 2 runs (70 atoms, 48 k-points): 18 s (bands at 38 k-points) and 2.2 min (bands at 140 k-points) on 16 vCPUs.", "r²SCAN+SOC single point with band energies (70 atoms, 24 k-points, with a search for the band edges over many further k-points): 29 s on 16 vCPUs (AMD EPYC).", "Together these used 61 vCPU-minutes."]}}